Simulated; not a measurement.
{"formula": "In4IBrCl2", "space_group": "P2/m", "property": "refractive index and optical absorption", "method": {"name": "r²SCAN+rVV10 by independent particles, moved to HSE06's gap, without excitons, local fields, phonons or spin–orbit coupling", "program": "dft", "known_error": "In our tests on 54 crystals with direct gaps over 1.2 eV, it missed the refractive index measured below the gap by 3% on average, while Abbe numbers were about a quarter too high, and absorption near the edge was often only half the measured."}, "notes": ["If p, d or f levels of I form a band edge, spin–orbit coupling mixes them, which can brighten a weak or forbidden transition, though not one that parity forbids, and can shrink the spread between polarisations.", "The onsets share the error of HSE06's gap. In our tests on 31 oxides and halides of Zn, Cd, Ga, In, Ge, Sn or Sb, HSE06's gap was nearly always narrower than the measured one, by 0.55 eV on average.", "Coordinates of k are in the reciprocal axes of the conventional cell."], "caution": "Some of these results are doubtful; see the notes after them.", "values": {"refractive_index_at_long_wavelengths": 2.66, "electronic_permittivity": 7.06, "refractive_index_at_589_nm": 2.95, "refractive_index_at_589_nm_by_polarisation": {"along b": 2.88, "at 22° from a": 2.9, "at 13° from c": 3.07}, "birefringence_at_long_wavelengths": 0.098, "birefringence_at_589_nm": 0.187, "abbe_number": null, "onset_of_direct_absorption_at_1_per_μm_eV": 1.53, "onset_above_band_gap_eV": 0.21, "onset_of_direct_absorption_at_10_per_μm_eV": 2.84, "direct_absorption_at_589_nm_per_μm": 5.4, "efficiency_of_an_ideal_solar_cell_0.5_μm_thick_by_direct_absorption_percent": 27.5}, "structure": {"cell": {"a": 5.6, "b": 5.692, "c": 9.575, "beta": 125.44}, "sites": [["In", "2m", 0.1498, 0, 0.7221], ["In", "2n", 0.3312, 0.5, 0.2433], ["I", "1a", 0, 0, 0], ["Br", "1f", 0, 0.5, 0.5], ["Cl", "1e", 0.5, 0.5, 0], ["Cl", "1g", 0.5, 0, 0.5]], "relaxed_in": "r²SCAN+rVV10", "starting_structure": "a calculated one from the Alexandria database"}, "ground_state": {"method": "r²SCAN+rVV10", "program": "dft", "energy_above_hull_meV_per_atom": 74, "magnetic_order": "none"}, "notes_on_the_results": {"notes": ["Every transition is moved up by 0.28 eV, which makes the least direct gap 1.33 eV, as in HSE06. That is also its band gap.", "The transition across r²SCAN+rVV10's least direct gap, at the zone-boundary point k = (0.5, 0.5, −0.5), is weak: its Kane energy 2|p|²/m is 0.93 eV, as a mean over polarisations. The first transition at that point whose mean Kane energy is 1 eV or more lies 0.16 eV higher.", "Some polarisation reaches 1 per μm at 1.41 eV, and at 1.56 eV all of them do, a spread of 0.15 eV. The first polarisation lies at 7° from a and the last nearly perpendicular to the ab plane, 79° apart.", "Up to 8 eV, the mean ε₂, smoothed by 0.1 eV, has peaks of 11 at 4.4 eV and 9.2 at 5.4 eV.", "Light of 589 nm lies above the direct gap, so the index there is the real part of a complex one, which we haven't tested and which can change fast with the wavelength. The mean index rises by 0.1074 from 656 to 486 nm, for an Abbe number of 18.2, which doesn't count, since the crystal absorbs at or near those wavelengths.", "Sunlight (AM1.5G) offers 35.3 mA/cm² above the band gap of 1.33 eV, of which a film 500 nm thick on a mirror, with no reflection at its front, absorbs 29.2. With only the radiative loss of a perfect absorber with that gap, a film's efficiency would be 27.5%.", "Spin–orbit coupling, which is left out, narrows the least direct gap by 0.05 eV, and may move the onsets by as much.", "The remaining notes are on the crystal's structure and ground state.", "The crystal's relaxation moved far from the starting structure.", "At its size, the gap in r²SCAN+rVV10 is typically 20 to 40% too narrow, by our tests, and can be under half the real one."]}, "run_times": {"this_property": ["HSE06 single point with band energies (8 atoms, 75 k-points, bands at 3 k-points): 17 s on 16 vCPUs (Intel Xeon).", "r²SCAN+rVV10 single point with independent-particle optics (8 atoms, 72 k-points, 36-point k-mesh for the optics, 89 bands, k·p interpolation between the k-points): 80 s on 4 vCPUs (Intel Xeon).", "r²SCAN+rVV10 single point with independent-particle optics (8 atoms, 72 k-points, 1 k-point for the optics, 14 empty bands): 34 s on 4 vCPUs (Intel Xeon).", "Together these used 12 vCPU-minutes."]}}